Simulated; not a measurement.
{"material": "amorphous Sb₂₁S₆₁Te₁₈", "nominal_atomic_percent": {"S": 61.0, "Sb": 21.0, "Te": 18.0}, "how_its_cells_were_made": "A learned potential (a NEP) cooled 6 melts of about 100 atoms (starting temperature 1200 K) at 0.7 K/ps, under 0.3 GPa, and another, PET-MAD, annealed them. VASP, in r²SCAN+rVV10 without spin, then relaxed each glass's atoms and volume at 0 K. The melts were cooled under a load, which was chosen to bring six trial glasses near their measured densities. So fast a quench leaves more disorder than a real glass has, and the composition may really crystallise or unmix.", "cell": "Number 4 of 6. One cell's values scatter about the glass's.", "atoms_in_the_cell": {"S": 62, "Sb": 22, "Te": 18}, "structure": {"method": "A learned potential's quench, last relaxed in r²SCAN+rVV10 by our DFT code.", "cubic_cell_side_angstrom": 14.263, "positions_angstrom": {"S": [[11.21, 9.82, 0.23], [8.56, 8.87, 11.88], [5.52, 3.24, 11.96], [11.6, 10.91, 11.14], [3.91, 0.16, 5.33], [3.36, 2.1, 8.62], [7.54, 0.45, 12.92], [2.26, 11.42, 5.04], [5.05, 9.04, 0.55], [7.34, 3.83, 5.2], [9.35, 10.17, 4.01], [11.09, 13.94, 6.43], [0.33, 7.05, 9.76], [10.28, 12.22, 12.0], [12.88, 5.09, 11.78], [5.86, 12.97, 2.8], [4.84, 5.8, 6.64], [4.98, 2.24, 0.8], [7.22, 12.78, 4.32], [2.0, 8.68, 2.75], [13.38, 8.46, 10.4], [11.18, 7.25, 5.38], [1.81, 6.51, 5.8], [0.7, 1.65, 4.77], [11.6, 10.45, 6.92], [9.16, 0.95, 9.34], [3.62, 3.79, 4.09], [2.18, 4.66, 11.46], [5.59, 6.77, 12.51], [9.37, 8.99, 0.61], [3.06, 12.91, 9.99], [13.62, 13.48, 11.99], [0.59, 3.51, 5.53], [13.1, 10.05, 3.81], [1.44, 13.49, 2.57], [9.65, 1.65, 3.79], [8.36, 6.87, 3.27], [9.03, 12.35, 1.2], [8.25, 11.6, 7.08], [2.33, 4.28, 2.55], [12.45, 13.54, 3.08], [1.86, 8.3, 13.18], [12.62, 3.55, 2.74], [10.5, 3.33, 6.79], [14.16, 11.04, 0.77], [2.97, 11.65, 13.34], [0.04, 0.77, 8.86], [0.27, 5.52, 0.65], [2.99, 10.82, 6.82], [6.46, 9.06, 5.61], [6.02, 0.01, 7.88], [8.94, 5.24, 11.88], [8.5, 3.69, 1.09], [10.99, 6.2, 0.53], [2.43, 0.89, 12.17], [4.95, 6.95, 3.23], [8.41, 8.94, 9.9], [2.03, 2.18, 13.73], [6.43, 11.82, 10.29], [13.97, 0.05, 1.89], [0.15, 11.4, 8.86], [10.75, 0.88, 0.02]], "Sb": [[0.18, 1.42, 11.22], [3.27, 7.41, 1.09], [1.67, 13.14, 7.99], [8.72, 11.56, 9.48], [0.17, 5.12, 3.54], [8.53, 5.95, 0.01], [9.17, 1.18, 6.85], [5.78, 11.48, 5.9], [13.1, 8.75, 5.93], [4.16, 9.63, 12.58], [9.53, 9.26, 6.34], [4.95, 1.9, 6.74], [4.69, 0.48, 10.0], [10.46, 8.21, 2.91], [9.74, 4.01, 4.54], [0.83, 10.57, 12.81], [13.96, 8.85, 1.83], [3.79, 4.02, 13.61], [12.66, 12.88, 9.78], [11.95, 1.14, 4.66], [6.93, 8.87, 3.19], [8.5, 0.56, 0.93]], "Te": [[5.47, 13.62, 13.5], [6.06, 8.37, 8.74], [11.11, 12.43, 0.11], [6.27, 3.67, 2.19], [9.83, 2.95, 12.51], [11.04, 2.27, 10.17], [12.59, 4.28, 0.34], [4.08, 11.28, 3.32], [3.28, 5.28, 9.52], [13.26, 5.51, 8.16], [7.18, 5.55, 6.94], [6.06, 5.28, 10.81], [2.81, 1.33, 3.49], [10.91, 6.66, 8.75], [6.74, 11.28, 12.68], [3.71, 7.67, 5.3], [11.53, 6.92, 11.55], [3.41, 8.16, 9.43]]}}, "density": {"method": "The volume that VASP's r²SCAN+rVV10 gave after the learned potential's quench.", "known_error": "It was about 4% under the measured density in 32 chalcogenide glasses and films.", "g_per_cm3": 3.99}, "thermal_conductivity": {"method": "Calculated by the harmonic theory of Allen and Feldman, in r²SCAN+rVV10 without spin, by our plane-wave PAW DFT code. That relaxed the cell's atoms again at its volume, to 0.003 eV/Å, and found its force constants by perturbation theory, at 300 eV and Γ. They were interpolated to 4×4×4 wavevectors, with the long-ranged forces of the Born charges. A mode's diffusivity sums its couplings to the others by the heat flux, and we gave that sum's delta function a Gaussian's standard deviation of 0.44 meV, which is four spacings of the lower half of the modes. The modes have Bose–Einstein statistics, and the structure is frozen at every temperature. Anharmonicity, the long free paths of sound waves, any electrons' heat and a film's interfaces are left out.", "known_error": "It usually reads low, and it failed its check on changes. For about 35 chalcogenide glasses and films at room temperature, it gave a median of about 0.75 of the measured value, and 0.6 to 1.15 for eight in ten. Most bulk selenides read about 0.7, as did Ge₂Sb₂Te₅, the best-measured film, while one laboratory's films and two Te-rich glasses mostly read high. It followed the changes among bulk Ge–Ga–Se glasses, but among like tellurides it did worse than assuming none. Other temperatures are unchecked, and many such glasses soften or crystallise below 600 K.", "at_300_k_w_per_m_k": 0.166, "along_x_y_and_z_at_300_k_w_per_m_k": [0.179, 0.153, 0.168], "by_temperature_w_per_m_k": {"100 K": 0.141, "150 K": 0.155, "200 K": 0.161, "250 K": 0.164, "300 K": 0.166, "400 K": 0.169, "500 K": 0.17, "600 K": 0.17}}, "run_times": ["r²SCAN+rVV10 relaxation, perturbation theory with a field and Allen–Feldman sums in our DFT code (102 atoms): 710 s on 16 vCPUs (AMD EPYC)."]}